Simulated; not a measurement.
{"formula": "La3P", "space_group": "Pnma", "property": "Bader charges", "method": {"name": "r²SCAN+rVV10, with Bader's analysis of the density", "program": "our DFT code", "known_error": "In our tests on over 100 crystals, our DFT code's and VASP's mean charges of an element differed by 0.01 e in the median, and by about 0.3 e at most, in perchlorates, where our DFT code's match a calculation with all the electrons."}, "notes": ["Sites are numbered by element in the order of the structure's list, and are given only where an element's atoms differ by 0.05 e or more.", "A Bader charge is not an oxidation state: in a salt it's usually smaller, and in an alloy it also counts how the atoms share the space.", "Our own script averages the atoms' charges, and gives any maximum of the density on a bond between two like atoms of a non-metal or metalloid to those atoms.", "Electrons between the atoms, as in an electride, count as an atom's unless the density has a maximum there."], "values": {"mean_charges_e": {"La": 0.6, "P": -1.81}, "charges_of_unlike_sites_e": {"La1": 0.73, "La2": 0.54}, "mean_basin_volumes_Å3": {"La": 29.5, "P": 28.7}}, "structure": {"cell": {"a": 7.754, "b": 9.67, "c": 6.25}, "sites": [["La", "4c", 0.032, 0.25, 0.131], ["La", "8d", 0.1886, 0.0433, 0.6208], ["P", "4c", 0.3892, 0.25, 0.9044]], "relaxed_in": "r²SCAN+rVV10", "starting_structure": "a calculated one from the Alexandria database"}, "ground_state": {"method": "r²SCAN+rVV10", "program": "our DFT code", "energy_above_hull_meV_per_atom": 31, "magnetic_order": "none"}, "run_times": {"this_property": ["Our DFT code, r²SCAN+rVV10 single point with Bader charges (16 atoms, 200 k-points): 22 s on 16 vCPUs (AMD EPYC)."]}}